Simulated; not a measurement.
{"material": "amorphous In₅₃Ga₁₈Zn₁₅Sn₁₄ oxide", "nominal_atomic_percent": {"Ga": 7.21, "In": 21.24, "O": 59.92, "Sn": 5.61, "Zn": 6.01}, "how_its_cells_were_made": "The learned potential PET-MAD-S 1.6 cooled 6 melts of about 100 atoms (starting temperature 3100 to 3500 K) at 69 to 76 K/ps, with its pressure corrected to DFT's, to 45% of their starting temperature, and then to 300 K in a few ps. VASP, in r²SCAN+rVV10 without spin, then relaxed each glass's atoms and volume at 0 K. Springs kept the hot anions from pairing. So fast a quench leaves more disorder than a real glass has, and the composition may really crystallise or unmix.", "cell": "Number 2 of 6. One cell's values scatter about the glass's.", "atoms_in_the_cell": {"Ga": 7, "In": 21, "O": 58, "Sn": 5, "Zn": 6}, "structure": {"method": "A learned potential's quench, last relaxed in r²SCAN+rVV10 by our DFT code.", "cubic_cell_side_angstrom": 10.794, "positions_angstrom": {"Ga": [[3.49, 0.25, 6.58], [8.38, 5.14, 4.81], [6.68, 5.21, 1.67], [1.16, 9.13, 7.3], [5.41, 3.41, 6.94], [9.95, 8.15, 4.78], [1.0, 1.21, 9.39]], "In": [[7.09, 6.69, 7.1], [2.62, 4.96, 1.81], [6.14, 10.12, 0.02], [10.25, 3.78, 7.73], [4.34, 8.48, 8.64], [6.86, 3.72, 9.6], [0.41, 4.67, 4.4], [10.05, 6.85, 7.58], [2.77, 5.92, 6.56], [10.15, 7.0, 2.07], [7.72, 7.08, 10.66], [2.41, 10.07, 0.45], [8.9, 10.42, 2.37], [1.98, 2.65, 5.94], [1.67, 6.77, 9.89], [5.2, 4.95, 4.48], [10.24, 4.37, 10.69], [9.71, 0.42, 6.73], [1.09, 1.95, 2.24], [4.3, 10.41, 3.01], [1.27, 10.22, 4.06]], "O": [[3.01, 9.4, 7.22], [1.56, 3.06, 3.9], [1.15, 7.37, 6.46], [8.94, 5.13, 6.63], [2.33, 0.18, 2.29], [0.04, 9.67, 5.72], [8.58, 10.36, 8.41], [10.13, 2.96, 1.49], [5.95, 4.97, 7.88], [9.52, 8.15, 0.42], [0.6, 2.94, 9.43], [6.39, 7.06, 1.99], [0.22, 5.55, 8.96], [6.08, 9.67, 3.91], [10.69, 2.21, 6.5], [3.89, 4.09, 6.01], [0.77, 5.8, 0.9], [7.77, 1.25, 3.14], [4.63, 3.44, 10.23], [3.45, 6.21, 0.38], [6.29, 5.49, 10.62], [2.78, 2.94, 1.39], [3.22, 9.17, 4.28], [5.2, 0.14, 6.0], [0.61, 8.26, 3.4], [9.39, 3.6, 4.27], [4.41, 9.4, 1.21], [4.79, 4.59, 2.41], [8.85, 7.89, 6.21], [3.39, 1.87, 7.53], [8.29, 7.06, 8.73], [8.14, 10.4, 0.44], [5.82, 8.39, 7.09], [8.72, 5.57, 1.15], [5.0, 1.58, 3.24], [10.55, 0.54, 3.11], [0.19, 8.38, 8.8], [1.15, 4.56, 6.39], [3.39, 6.45, 8.47], [0.3, 0.0, 10.78], [8.78, 8.57, 3.29], [2.7, 0.89, 10.0], [7.27, 4.53, 3.32], [9.8, 6.25, 4.08], [6.83, 6.3, 5.02], [5.25, 10.5, 8.89], [2.66, 8.57, 9.96], [5.9, 8.14, 10.15], [4.1, 6.75, 5.13], [6.28, 3.04, 5.35], [0.63, 0.06, 8.01], [7.81, 0.35, 5.96], [6.93, 3.23, 1.14], [5.19, 1.12, 0.38], [2.0, 5.74, 3.57], [6.06, 2.27, 8.26], [2.37, 0.75, 5.25], [8.83, 3.69, 9.31]], "Sn": [[4.85, 2.72, 1.51], [8.46, 3.04, 2.59], [6.45, 1.08, 4.71], [9.71, 9.64, 9.86], [4.42, 1.59, 9.29]], "Zn": [[6.96, 7.92, 3.65], [6.75, 10.24, 7.41], [4.85, 8.66, 5.4], [4.77, 7.5, 0.94], [2.41, 7.48, 4.08], [4.52, 5.35, 9.64]]}}, "density": {"method": "The volume that VASP's r²SCAN+rVV10 gave after the learned potential's quench.", "known_error": "It was 4% from the measured density (root mean square) in 45 oxide glasses and dense films.", "g_per_cm3": 6.36}, "thermal_conductivity": {"method": "Calculated by the harmonic theory of Allen and Feldman, in r²SCAN+rVV10 without spin, by our plane-wave PAW DFT code. That relaxed the cell's atoms again at its volume, to 0.003 eV/Å, and found its force constants by perturbation theory, at 500 eV and Γ. They were interpolated to 4×4×4 wavevectors, with the long-ranged forces of the Born charges. A mode's diffusivity sums its couplings to the others by the heat flux, and we gave that sum's delta function a Gaussian's standard deviation of 1 meV, which is four spacings of the lower half of the modes. The modes have Bose–Einstein statistics, and the structure is frozen at every temperature. Anharmonicity, the long free paths of sound waves, any electrons' heat and a film's interfaces are left out.", "known_error": "It usually reads low, and it failed its check on films. For about 55 bulk oxide glasses at room temperature, it gave a median 0.8 of the measured value, and 0.65 to 1.1 for eight in ten. About a quarter of those were measured as diffusivities, which we multiplied by our own heat capacities. For 19 oxide and nitride films the median was 0.8 too, but that range was 0.5 to 1.6, and it predicted the changes between one laboratory's films no better than assuming none. In–Zn and In–Ga–Zn oxides read 0.45 to 0.75, and no oxide of Hf or Zr could be checked. Other temperatures are nearly unchecked, and the cold values can be much lower still, as Si₃N₄'s was at 100 K.", "at_300_k_w_per_m_k": 0.809, "along_x_y_and_z_at_300_k_w_per_m_k": [0.812, 0.831, 0.784], "by_temperature_w_per_m_k": {"100 K": 0.458, "150 K": 0.598, "200 K": 0.696, "250 K": 0.763, "300 K": 0.809, "400 K": 0.865, "500 K": 0.895, "600 K": 0.912}}, "dielectric_response": {"method": "Perturbation theory in r²SCAN+rVV10 by our DFT code, on a shifted 2×2×2 mesh, with the ions' part from the harmonic modes at Γ. One soft mode can dominate that part in a cell.", "known_error": "These weren't themselves checked against measurements. In 356 oxide cells both constants were a median 2% above those of a method in VASP, whose static constant erred by about 25% against measured oxides. That one was 1.6 to 1.8 times too high for five of nine films with much La or Zr, and only 0.4 to 0.6 of the four highest measured constants, those of Nb₂O₅, SrTa₂O₆, LaLuO₃ and a bismuth borate.", "electronic_dielectric_constant": 4.28, "static_dielectric_constant": 15.8, "mean_born_charges_e": {"Ga": 2.94, "In": 3.23, "O": -2.11, "Sn": 4.08, "Zn": 2.2}}, "run_times": ["r²SCAN+rVV10 relaxation, perturbation theory with a field and Allen–Feldman sums in our DFT code (97 atoms): 688 s on 16 vCPUs (AMD EPYC)."]}